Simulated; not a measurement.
{"formula": "BaFe2S3", "space_group": "Pm", "property": "quasiparticle band gap", "method": {"name": "G₀W₀ from r²SCAN, without phonons or spin–orbit coupling, but for the values that name the coupling", "program": "VASP 6.6.1", "known_error": "In our tests on 16 magnetic insulators of 3d metals, G₀W₀ from r²SCAN missed the measured gap, mostly an optical one, by 0.35 eV on average and by 1.1 at worst, and was usually too narrow."}, "notes": ["Whether the gap is direct is judged in the zone of the magnetic cell, which is twice as large as the crystal's primitive cell and folds its bands.", "VASP gives the quasiparticle levels, in the ground state's magnetic order, and our own scripts extrapolate them in k-points and basis and interpolate them between k-points.", "The remaining notes are on the crystal's structure and ground state.", "The crystal's structure is within 0.1 Å of space group Amm2.", "r²SCAN can choose the wrong magnetic order, or give one to a crystal that really has none."], "caution": "Some of these results are doubtful; see the notes after them.", "structure": {"cell": {"a": 7.314, "b": 5.238, "c": 7.32, "beta": 106}, "sites": [["Ba", "1a", 0, 0, 0], ["Ba", "1b", 0.3894, 0.5, 0.6129], ["Fe", "2c", 0.5454, 0.2394, 0.1621], ["Fe", "2c", 0.8427, 0.2397, 0.4551], ["S", "1a", 0.105, 0, 0.4717], ["S", "1a", 0.5231, 0, 0.8986], ["S", "1a", 0.5645, 0, 0.4422], ["S", "1b", 0.2905, 0.5, 0.1378], ["S", "1b", 0.8065, 0.5, 0.1934], ["S", "1b", 0.871, 0.5, 0.711]], "relaxed_in": "r²SCAN", "starting_structure": "a measured one from the Crystallography Open Database"}, "values": {"band_gap_eV": 1.5, "gap_type": "direct, or nearly so", "least_direct_gap_eV": 1.5, "numerical_error_eV": 0.18, "band_gap_with_spin_orbit_eV": 1.49, "band_gap_in_r²SCAN_eV": 1.14, "quasiparticle_weight_at_valence_top": 0.66, "quasiparticle_weight_at_conduction_bottom": 0.66}, "measured": ["Measured on BaFe2S3 (Cmcm): band gap 0.16 eV (Arrhenius fit of resistivity)."], "ground_state": {"method": "r²SCAN", "program": "our DFT code", "energy_above_hull_meV_per_atom": 0, "band_gap_eV": 1.13, "magnetic_order": "antiferromagnetic"}, "notes_on_the_results": {"notes": ["Other k-points, in another valley or along a flat band, lie so near an edge in energy that whether the gap is direct is too close to tell.", "By their charge within the atoms' spheres, the states at the top are 67% Fe d and 10% S p, and those at the bottom 56% Fe d and 11% S p. In these runs r²SCAN's own gap is 1.14 eV, and these two states lie 1.20 eV apart in it. The electrons' permittivity ε∞, in the RPA on r²SCAN's orbitals, is 6.8 on the finest mesh. The quasiparticles' weights Z are 0.66 at the top and 0.66 at the bottom.", "Convergence: meshes of 2 and 8 k-points, with the screening and the empty bands cut off at 100 eV, put the two edge states 1.52 eV apart. Extrapolating the mesh changes that by −0.01 eV, and extrapolating the basis by −0.02 eV. These steps are numerical, and only their sum is G₀W₀'s gap. The basis's effect was found by G₀W₀ from r²SCAN+U on a coarse mesh, in the chemical cell with parallel spins, with cutoffs of up to 320 eV, and carried to these states by a fit on their orbitals. The gap's numerical error is about ±0.18 eV, mostly from the basis.", "With spin–orbit coupling and the spins along c, the gap is 1.49 eV. The shifts are those of like states in self-consistent r²SCAN+U, at the edges' k-points and others near them in energy. That run has a U of 4 eV, starts from the collinear filling of the d orbitals, and tries no other.", "The remaining notes are on the crystal's structure and ground state.", "The crystal's relaxation began in space group Cmcm with 12 atoms in the primitive cell, and didn't keep that symmetry."]}, "run_times": {"this_property": ["VASP, G₀W₀@r²SCAN quasiparticle energies with their ground state (24 atoms, 2 k-points, 1,344 bands, 100 eV screening cutoff, spin-polarised): 24 min on 16 vCPUs (AMD EPYC).", "VASP, G₀W₀@r²SCAN quasiparticle energies with their ground state (24 atoms, 2×2×2 k-mesh, 1,344 bands, 100 eV screening cutoff, spin-polarised): 91 min on 32 vCPUs (AMD EPYC).", "VASP, ground state for G₀W₀, unfinished (12 atoms, 2 k-points): 50 s on 16 vCPUs (Intel Xeon).", "VASP, G₀W₀@r²SCAN+U quasiparticle energies with ground states in r²SCAN and r²SCAN+U (12 atoms, 2 k-points, 672 bands, 100 eV screening cutoff, spin-polarised): 5.8 min on 16 vCPUs (AMD EPYC).", "VASP, G₀W₀@r²SCAN+U quasiparticle energies with ground states in r²SCAN and r²SCAN+U, 2 runs (12 atoms, 2 k-points, spin-polarised): 33 min (2,624 bands, 260 eV screening cutoff) and 86 min (3,552 bands, 320 eV screening cutoff) on 32 vCPUs (Intel Xeon).", "VASP, r²SCAN+U band energies with and without spin–orbit coupling, including ground states in r²SCAN and r²SCAN+U (24 atoms, 1 k-point, spin-polarised): 53 min on 16 vCPUs (AMD EPYC).", "Together these used 134 vCPU-hours."]}}